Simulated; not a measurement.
{"formula": "Pr2MgIrO6", "space_group": "P2_1/c", "property": "magnetic ordering temperature, exchange couplings and magnons", "method": {"name": "r²SCAN fit to collinear orders' energies, with a classical Monte Carlo", "program": "Our DFT code and UppASD 6.0.2", "known_error": "On insulators in our tests, it came within a quarter of the measured ordering temperature for 8 of 17, and was mostly too high."}, "notes": ["These values belong to the calculated collinear order, which may well not be the real one, and another order would have others.", "The couplings are from the energies of collinear orders, with the relaxed crystal held. 17 runs were made, in cells of up to 40 atoms. The k-meshes have 36 to 72 points.", "The Curie–Weiss temperature is much rougher than an ordering temperature, and can have the wrong sign where couplings compete.", "A coupling's neighbours are the number of such pairs that an atom of its first site has, on average.", "With the same couplings, quantum spins S would have mean-field and Curie–Weiss temperatures (S + 1)/S times as large as these classical ones.", "The values leave out spin–orbit coupling.", "The remaining notes are on the crystal's structure and ground state.", "Pr is calculated as trivalent, with its 4f electrons held in the core, so their moment and levels are left out. Its PAW file is pslibrary's, regenerated with an added f projector that was set by agreement with VASP.", "Pr's filled 4f level can really lie above the anions' bands, and narrow the gap greatly.", "r²SCAN can choose the wrong magnetic order, or give one to a crystal that really has none."], "caution": "Some of these results are doubtful; see the notes after them.", "structure": {"cell": {"a": 5.521, "b": 5.704, "c": 9.592, "beta": 125.47}, "sites": [["Pr", "4e", 0.2641, 0.0548, 0.7485], ["Mg", "2a", 0, 0, 0], ["Ir", "2d", 0.5, 0, 0.5], ["O", "4e", 0.1654, 0.0213, 0.2529], ["O", "4e", 0.253, 0.7084, 0.0489], ["O", "4e", 0.3468, 0.2124, 0.0459]], "relaxed_in": "r²SCAN", "starting_structure": "a calculated one from the Materials Project"}, "values": {"curie_temperature_without_4f_moments_K": null, "mean_field_temperature_without_4f_moments_K": 24, "curie_weiss_temperature_without_4f_moments_K": 24, "model_keeps_the_order": true, "magnon_bandwidth_meV": 25, "spin_wave_stiffness_meV_Å2": 16, "exchange_stiffness_pJ_per_m": 0.05, "mean_spins_with_what_they_induce_μB": {"Ir": 1.0}, "chief_couplings": [{"pair": "Ir–Ir", "distance_Å": 5.56, "neighbours": 4, "J_meV": 0.33}, {"pair": "Ir–Ir", "distance_Å": 5.58, "neighbours": 4, "J_meV": 1.26}, {"pair": "Ir–Ir", "distance_Å": 5.7, "neighbours": 2, "J_meV": 0.46}, {"pair": "Ir–Ir", "distance_Å": 7.81, "neighbours": 2, "J_meV": -0.51}]}, "measured": ["The measured magnetic order of its Ir atoms is antiferromagnetic, down to 2 K, by magnetic susceptibility, on a polycrystal (Bandyopadhyay et al., arXiv:1908.05973, 2019).", "The measured Néel temperature of its Ir atoms is about 14 K, by magnetic susceptibility, on a polycrystal (Bandyopadhyay et al., arXiv:1908.05973, 2019).", "A real order can be non-collinear, or repeat over a longer distance than any of the few arrangements that are calculated."], "ground_state": {"method": "r²SCAN", "program": "our DFT code", "energy_above_hull_meV_per_atom": 0, "magnetic_order_without_4f_moments": "ferromagnetic", "kind_of_order_is_decided_in_this_method": false}, "notes_on_the_results": {"notes": ["They are fitted to E = −Σ J e·e over pairs of unit vectors, so a positive J favours parallel spins. There are 6 couplings, out to 7.9 Å, which take in those of longer bonds. Of the couplings, 2 are too small to tell from none, and taken as none. The fit misses the energies by 0.40 meV per spin, where those energies span 6.9 meV per spin. So large a misfit could hide weak couplings that matter, so the results are rough. The 4f spins of Pr are left out, since those electrons are held in the core. So these results are for the other spins alone. In the real crystal the 4f spins couple to those, which can change the order, its temperature and its magnons, most where the other spins' own couplings are weak.", "All of one atom's couplings add up to: Ir +6.27 meV.", "In the model this order is stable against every small turn, so no spiral, canting or other order lies lower.", "In a classical Monte Carlo (UppASD) it orders at 15 K, against 24 K in mean field. In one direction the order has next to no stiffness, so the Monte Carlo's figure depends much on the shape of the sample that was simulated, and isn't given as a value.", "The magnons are from linear spin-wave theory without anisotropy. Their stiffness is the geometric mean of three principal values that run from 0.63 to 83 meV Å².", "The remaining notes are on the crystal's structure and ground state.", "The magnetic order is undecided, since the lowest states are too close to rank with confidence.", "The gap depends on the order: in r²SCAN and on the same k-points, another state, with opposed spins and no net moment, has a gap that is 0.17 eV wider.", "Without a U, the gap in r²SCAN of a compound with moments on an open d shell can be several times too narrow.", "The ground state leaves out spin–orbit coupling, which is strong on Ir, and can change or remove the moments, and with them the order and any gap.", "A further run with spin–orbit coupling ended with markedly other moments than the ground state's, which may or may not be the coupling's doing."]}, "run_times": {"this_property": ["Our DFT code, r²SCAN single point, 17 runs (spin-polarised): from 11 s (20 atoms, 72 k-points) to 58 s (40 atoms, 36 k-points) on 16 vCPUs (AMD EPYC), summing to 8.2 min.", "UppASD, classical Heisenberg Monte Carlo temperature scan with the model's ground state and spin waves (2 spins and 12 couplings per cell, supercells of some thousands of spins): 12 s on 16 vCPUs (Intel Xeon).", "Together these used 2.2 vCPU-hours."]}}